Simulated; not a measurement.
{"formula": "Ga2AlSb3", "space_group": "I-4m2", "property": "large polarons", "method": {"name": "r²SCAN+rVV10, by Fröhlich's model and Feynman's solution of it, from the band masses, the Born charges and the vibrations at Γ, with the response to a field in r²SCAN", "program": "dft", "known_error": "In our tests on six simple semiconductors and halides, the electrons' coupling lay within 20% of the value that follows from measurements in five (listed by Devreese, arXiv:cond-mat/0004497) and was half of it in CuCl (whose measured phonon we took from memory), and holes, edges of d or f bands and compounds of Pb, Bi or Po weren't tested."}, "notes": ["Spin–orbit coupling is left out. Where an edge is made of the levels of Sb, other than s levels, it can change that carrier's mass severalfold, and the other values change with the mass.", "Masses are in electron masses, at the polar phonons' energy from each band edge, and α is the Fröhlich coupling. The model leaves out short-range forces, which can trap a carrier whatever its α.", "Here k is in the reciprocal vectors of the cell that is given.", "The remaining notes are on the crystal's structure and ground state.", "Without spin–orbit coupling, a narrow gap in r²SCAN+rVV10 of a compound of Sb, Te, Hg or Tl can be too wide as well as too narrow.", "With spin–orbit coupling a gap in r²SCAN+rVV10 is usually too narrow, so it needn't be nearer the real one than the gap without."], "caution": "Some of these results are doubtful; see the notes after them.", "structure": {"cell": {"a": 4.329, "c": 18.37}, "sites": [["Ga", "4e", 0, 0, 0.3328], ["Al", "2a", 0, 0, 0], ["Sb", "2c", 0, 0.5, 0.25], ["Sb", "4f", 0, 0.5, 0.584]], "relaxed_in": "r²SCAN+rVV10", "starting_structure": "a guess, made by putting other elements into another crystal's structure, and relaxing or resizing it with learned potentials"}, "values": {"electron_frohlich_coupling": 0.034, "electron_polaron_binding_meV": 1.0, "electron_polaron_mass_m_e": 0.062, "hole_frohlich_coupling": 0.077, "hole_polaron_binding_meV": 2.4, "hole_polaron_mass_m_e": 0.32, "mean_longitudinal_polar_phonon_meV": 31}, "ground_state": {"method": "r²SCAN+rVV10", "program": "dft", "energy_above_hull_meV_per_atom": 3, "magnetic_order": "none"}, "notes_on_the_results": {"notes": ["ε∞ is 13.15 and ε₀ is 14.4, and 1/ε∞ − 1/ε₀, as a mean over directions, is 0.00640. The longitudinal polar modes that screen most lie between 27 and 42 meV.", "Electrons, at Γ: the conductivity mass is 0.062, and α uses ⟨√m⟩² = 0.062. Summed over the polar modes, α is 0.03, and with a mean phonon of 31 meV the length √(ħ/2mω) is 44.7 Å. The polaron is bound by 1.0 meV, and its mass is 0.062. Another valley at a point near k = (0.36, 0, 1), 0.08 eV further from the gap, is left out.", "Holes, at Γ: the conductivity mass is 0.31, and α uses ⟨√m⟩² = 0.32, over 3 bands. Summed over the polar modes, α is 0.08, and with a mean phonon of 31 meV the length √(ħ/2mω) is 19.7 Å. The polaron is bound by 2.4 meV, and its mass is 0.32. By direction and band, the masses run from about 0.052 to 1.2 or more, so one mass stands for them only roughly.", "With so narrow a calculated gap, ε∞ and a light band's mass can be far off, and the polarons' values with them."]}, "run_times": {"this_property": ["r²SCAN+rVV10 finite-difference Γ-point phonons with their ground state (6 atoms, 147 k-points): 28 s on 16 vCPUs (AMD EPYC).", "r²SCAN DFPT permittivity and Born charges with their ground state (6 atoms, 147 k-points, 1,176-point k-mesh for the density and further k-points of its own for the field's response): 60 s on 16 vCPUs (AMD EPYC).", "r²SCAN+rVV10 single point with band energies, 4 runs (6 atoms, 147 k-points): from 7 s (bands at 15 k-points) to 10 s (bands at 49 k-points) on 4 vCPUs (AMD EPYC), summing to 34 s.", "Together these used 26 vCPU-minutes."]}}